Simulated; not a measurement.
{"formula": "Ce3Al", "space_group": "P2_1/m", "property": "orbital make-up of the electronic states", "method": {"name": "r²SCAN, with Löwdin's projections of the states", "program": "our DFT code", "known_error": "In our tests on 61 crystals, our DFT code and VASP agreed within 0.05 eV on a centre and 1 point on a share nine times in ten, but another choice of orbitals often changes a share by 10 to 60% of itself, and typically moves a centre by 0.1 eV, or by 0.3 for an early metal's d and 0.7 for a metal's p."}, "notes": ["Our DFT code projects the states on free atoms' orbitals, made orthogonal by Löwdin's method, and our own script averages over energy, so counts and shares are approximate.", "A shell's centre is the mean energy of the middle 80% of its filled states, over all its element's atoms, and its marks are the means around their 10% and 90% points. Its count includes its share of the bonds, so a formally empty shell has one too.", "Energies are from the Fermi level, and states are counted down to −12 eV, or −17 for Ce 5d and Al 3p. A shell may have gaps between its marks, so its centre is a mean and needn't be a level. Weight in a distant band can pull a mark far out, and the centre too.", "Densities of states are of both spins, and are converged to about 5%, except beside narrow peaks and in dips. Those at the Fermi level are averaged over about 0.1 eV, so beside a steep edge they take in its tail.", "The rest of the states lies in shells that aren't named, such as most elements' outer s, or in no orbital, as between the atoms. Most metals' empty p shells aren't projected on, so their neighbours' counts and shares take in part of that weight.", "The d shell of Ce is wide enough to take in part of the neighbours' states, so its weight in the filled states and at the Fermi level can be too high.", "These states are calculated without spin–orbit coupling, which would split Ce 4f.", "The remaining notes are on the crystal's structure and ground state.", "A real form can lie above another if it is made at high pressure or temperature. DFT can also misrank two forms, as r²SCAN puts rutile above anatase, and hcp Co above bcc.", "r²SCAN leaves the 4f electron of trivalent Ce at the Fermi level, which can make an insulator a metal. A partly filled 4f shell has several states in r²SCAN, and a calculation can end in one that is up to 0.1 eV per atom above the lowest.", "r²SCAN can give a metal moments that are too large, or that the real one lacks, and can choose the wrong order."], "caution": "The crystal's structure or ground state is in some doubt; see the notes after the results.", "values": {"filled_shells": {"Ce 5d": {"electrons_per_atom": 2.4, "centre_eV": -1.43, "lower_mark_eV": -3.7, "upper_mark_eV": -0.4}, "Ce 4f": {"electrons_per_atom": 1.1, "centre_eV": -0.47, "lower_mark_eV": -1.4, "upper_mark_eV": -0.1}, "Al 3p": {"electrons_per_atom": 1.8, "centre_eV": -1.52, "lower_mark_eV": -2.3, "upper_mark_eV": -0.6}}, "states_at_the_fermi_level_per_eV_per_atom": 1.78, "mean_states_per_eV_per_atom_in_ranges_from_the_fermi_level": {"−1.5 to 0 eV": 1.43, "−0.3 to 0 eV": 1.76, "0 to 0.3 eV": 2.34, "0 to 1.5 eV": 5.61}, "shares_at_the_fermi_level_percent": {"Ce 4f": 62, "Ce 5d": 29, "Al 3p": 3, "the rest": 5}, "states_at_the_fermi_level_per_eV_per_atom_of_its_element": {"Ce 5d": 0.68, "Ce 4f": 1.48, "Al 3p": 0.24}}, "structure": {"cell": {"a": 6.755, "b": 5.264, "c": 11.866, "beta": 91.08}, "sites": [["Ce", "2e", 0.0129, 0.25, 0.1747], ["Ce", "2e", 0.2252, 0.25, 0.4275], ["Ce", "2e", 0.2755, 0.25, 0.8962], ["Ce", "2e", 0.5023, 0.25, 0.7044], ["Ce", "2e", 0.7571, 0.25, 0.8952], ["Ce", "2e", 0.7726, 0.25, 0.4236], ["Al", "2e", 0.0047, 0.25, 0.6673], ["Al", "2e", 0.499, 0.25, 0.1561]], "relaxed_in": "r²SCAN", "starting_structure": "a calculated one from the Materials Project"}, "ground_state": {"method": "r²SCAN", "program": "our DFT code", "energy_above_hull_meV_per_atom": 10, "magnetic_order": "ferromagnetic", "kind_of_order_is_decided_in_this_method": false}, "notes_on_the_results": {"notes": ["Within 1.5 eV of the Fermi level the density of states, per eV and atom and averaged over about 0.1 eV, is highest (7.26) at +0.80 eV. Within 1.5 eV of the Fermi level it is lowest (1.10) at −0.75 eV.", "The remaining notes are on the crystal's structure and ground state.", "The crystal lies 10 meV per atom above another structure of this formula, one from the Materials Project in space group Pm-3m.", "The magnetic order is undecided, since the lowest states are too close to rank with confidence."]}, "run_times": {"this_property": ["Our DFT code, r²SCAN single point with density of states (16 atoms, 126 k-points, 780-point k-mesh for the density of states, spin-polarised): 4.1 min on 16 vCPUs (AMD EPYC)."]}}